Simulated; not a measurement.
{"formula": "CuAuI2", "space_group": "Pm", "property": "effective masses", "method": {"name": "r²SCAN+rVV10 without spin–orbit coupling or phonons, as the bare bands' conductivity masses, averaged over each edge's carriers at 300 K", "program": "The DFT code and BoltzTraP2 26.3.1"}, "notes": ["The layers lie in the ab plane.", "A carrier's mass is the harmonic mean over directions.", "The distance to the next band is the least at one k-point, among the states within 0.1 eV of the edge.", "Spin–orbit coupling on its heavy atoms can change the masses markedly.", "The remaining notes are on the crystal's structure and ground state.", "r²SCAN binds monovalent Cu in halides too weakly against divalent Cu and the metal, by 0.3 to 0.5 eV for each Cu atom in our tests against measurement. So it makes the real CuCl, CuBr and CuI unstable, and halides with less Cu too stable.", "r²SCAN+rVV10 puts Cu's and Ag's filled d levels too high, so such a compound's gap is typically 1 to 2 eV too narrow, and can close."], "caution": "Some of these results are doubtful; see the notes after them.", "values": {"electron_mass_mₑ": 0.26, "electron_masses_by_direction_mₑ": {"at 11° from [101]": 0.59, "across that direction": 0.2}, "electron_mass_within_layers_mₑ": 0.24, "electron_density_of_states_mass_mₑ": 0.27, "effective_density_of_conduction_states_at_300_K_per_cm3": 3.6e+18, "conduction_bottom_at": "Γ", "distance_to_the_next_conduction_band_eV": 2.44, "hole_mass_mₑ": 0.5, "hole_masses_by_direction_mₑ": {"along b": 0.22, "at 16° from c": 0.91, "at 16° from the normal to the bc plane": 4.5}, "hole_mass_within_layers_mₑ": 0.4, "hole_density_of_states_mass_mₑ": 0.89, "effective_density_of_valence_states_at_300_K_per_cm3": 2.1e+19, "valence_top_at": "Γ", "distance_to_the_next_valence_band_eV": 0.86}, "structure": {"cell": {"a": 4.418, "b": 4.15, "c": 6.379, "beta": 93.28}, "sites": [["Cu", "1a", 0, 0, 0], ["Au", "1b", 0.3337, 0.5, 0.8892], ["I", "1a", 0.612, 0, 0.6828], ["I", "1b", 0.0345, 0.5, 0.2477]], "relaxed_in": "r²SCAN+rVV10", "starting_structure": "a calculated one from the Alexandria database"}, "ground_state": {"method": "r²SCAN+rVV10", "program": "dft", "energy_above_hull_meV_per_atom": 92, "magnetic_order": "none"}, "notes_on_the_results": {"notes": ["The gap of these bands, 0.42 eV, is well under HSE06's with spin–orbit coupling, 1.00, so a light band's mass is probably too light."], "on_the_method": {"known_error": "These bands' gap is far from HSE06's, which our tests don't cover, and a light band's mass can then be off by a factor of two or more."}}, "run_times": {"this_property": ["r²SCAN+rVV10 single point with band energies, 3 runs (4 atoms, 200 k-points): from 25 s (bands at 259 k-points) to 28 s (bands at 140 k-points) on 4 vCPUs (Intel Xeon), summing to 79 s.", "r²SCAN+rVV10 single point with band energies, 2 runs (4 atoms, 200 k-points, bands at 320 k-points): 11 to 16 s each on 16 vCPUs (Intel Xeon).", "BoltzTraP2, band interpolation and Boltzmann transport (4 atoms, 2 bands, 614 irreducible k-points): 8 s on 4 vCPUs (AMD EPYC).", "Together these used 13 vCPU-minutes."]}}